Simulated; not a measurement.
{"step": "MoH2(cyclo[C(CH2CH2)CHCHCHCH])(EtCp)* → MoH2(EtCp)* + cyclo[C(CH2CH2)CHCHCHCH]*", "abbreviations": {"EtCp": "ethylcyclopentadienyl, C7H9"}, "face": "Mo(110)", "about": "Part of a network of reactions for the thermal atomic layer deposition of Mo on itself. The slab was cut from the crystal at rev-vdW-DF2's lattice (a = 3.149 Å), and is 6.7 Å thick, with its lowest 50% of atoms held. In rev-vdW-DF2's tests of this slab with Cl, CO and an adatom, a finer k-mesh than the energies' moved an energy of adsorption by up to 0.03 eV (1.5%), a wider cell (where the site was the same) by 0.02 eV (0.8%), and more held layers by 0.02 eV (0.9%), where the percentages are of those energies' mean size. ", "method": "Plane-wave PAW DFT in our DFT code. rev-vdW-DF2 made the structures and vibrations, from starts that learned potentials proposed, and r²SCAN+rVV10, optB88-vdW and RPBE are single points on those structures. optB88-vdW is close kin to rev-vdW-DF2, so their agreement shows little, and RPBE has no dispersion, so it binds large fragments too weakly. A star marks what is adsorbed. Each fragment is alone in its cell on a clean face, where a film that grows is crowded and rough. Energies are electronic, with no zero-point energy unless they say so. The slab is Mo100, with its lowest 50 atoms held, in a cell of 1.75 nm² by 25 Å, with a dipole correction. Its k-mesh is 2×2 shifted for structures and 3×3 for energies, which are extrapolated from a Gaussian smearing of 0.2 eV. Each energy had a search for lower electronic states. rev-vdW-DF2's also tested for a magnet, and the other methods have spin only where it found one. Wavenumbers are with the slab held still, so by the reduced mass the stretch of a bond to one of its atoms is too low, by up to about half where that atom is much the lighter. Reactants and products are each at their lowest found, and apart, from runs that aren't among those timed here. Atoms count as bonded within 1.22 times the sum of their covalent radii plus 0.1 Å, and hollows of different stacking aren't told apart.", "search": "The learned potential PET-MAD began 32 scans, and refined the lowest, which it also tried at 24 other places. Another learned potential climbed from 32 copies of the lowest tops. DFT tried 3 of the lowest paths, and a lower one may exist. Moves between sites and conformers are taken to be faster than the step. One calculator jumped between all these structures, which is the likely cause of any warning on its trajectory's energy.", "known_errors": ["Against 15 barriers of small molecules on Ru, Rh, Ir and NiAl, derived from measurements (three are those of functionals that match molecular beams, one of them RPBE), the mean absolute error was 0.41 eV (46% of the mean size) in rev-vdW-DF2, 0.50 (55%) in r²SCAN+rVV10, 0.35 (39%) in optB88-vdW and 0.16 (18%) in RPBE. On average rev-vdW-DF2 put the 7 from the gas 0.56 eV (77%) too low, the 5 splittings on the surface 0.29 eV (31%) too low and the 3 recombinations 0.28 eV (22%) too high. In rev-vdW-DF2, 29 differences between them of over 0.2 eV (0.87 on average) were 58% off, and 86% had the right sign. So rev-vdW-DF2 missed our pass mark (0.2 eV and 25%, with differences under 50% off and 85% right in sign). RPBE met it. Trends between faces are barely tested. No measured case had a halogen, a precursor or a large ligand, or was on Mo or a silicide.", "In all 26 whole reactions that were checked against tabulated enthalpies (of metal halides, carbonyls and RuO₄), all four methods put the way from the gaseous precursor to the film too far uphill, by a mean 1.6 to 1.9 eV a molecule (47% to 57% of the mean size). Their spread doesn't show this error, and how it's shared among the steps is unknown.", "A random 162 steps were searched again on PET-MAD alone, about three times as hard and from another seed. In rev-vdW-DF2 its top was over 0.1 eV lower (about 14% of a typical barrier) in 24, and that much higher in 11. Only 10 of the lower ones were converged saddles that lead to the products, and those were at most 0.5 eV lower.", "As a test of the program alone, VASP made r²SCAN+rVV10 single points on the same structures for 1099 steps of smaller fragments without spin. Its barriers differed from our DFT code's by a mean 0.004 eV (0.6% of their mean size), and by at most 0.03."], "outcome": "The top is a saddle that was converged on DFT's forces, with a negative curvature along its mode. DFT relaxations from its two sides gave the structures before and after it. Those could stop at 0.05 eV/Å, so either may be a shelf and no true minimum.", "top_above_the_reactants_eV": {"rev-vdW-DF2": 0.31, "r²SCAN+rVV10": 0.3, "optB88-vdW": 0.31, "RPBE": 0.38, "range": "0.08 eV, 25% of their mean size (0.01 eV without RPBE)"}, "reaction_energy_eV": {"rev-vdW-DF2": -0.46, "r²SCAN+rVV10": -0.57, "optB88-vdW": -0.48, "RPBE": -0.67, "range": "0.21 eV, 39% of their mean size (0.11 eV without RPBE)", "signs": "agree"}, "rates": {"about": "By transition-state theory, at kT/h over the highest in free energy of the top and the two sides, with no tunnelling, diffusion or count of equivalent paths. Where two fragments meet, a constant is per site, and is to be multiplied by both coverages. The adsorbate's atoms vibrate harmonically on a rigid slab, with imaginary modes and those under 50 cm⁻¹ raised to that, which understates the entropy of what is loosely bound.", "°C": [200, 300, 400], "forward": {"rev-vdW-DF2_zero_point_change_to_the_top_eV": -0.08, "rev-vdW-DF2_prefactor_over_the_top_at_300_°C_per_s": "6.1e+12", "log10_rate_constant_per_s": {"rev-vdW-DF2": [10.3, 10.8, 11.2], "r²SCAN+rVV10": [10.4, 10.9, 11.2], "optB88-vdW": [10.3, 10.8, 11.1], "RPBE": [9.6, 10.2, 10.7], "range": [0.8, 0.7, 0.5], "range_without_RPBE": [0.1, 0.1, 0.1]}}, "backward": {"rev-vdW-DF2_zero_point_change_to_the_top_eV": -0.08, "rev-vdW-DF2_prefactor_over_the_top_at_300_°C_per_s": "6.3e+12", "log10_rate_constant_per_s": {"rev-vdW-DF2": [5.3, 6.7, 7.6], "r²SCAN+rVV10": [4.3, 5.8, 6.9], "optB88-vdW": [5.1, 6.5, 7.5], "RPBE": [2.4, 4.3, 5.6], "range": [2.9, 2.4, 2.0], "range_without_RPBE": [1.0, 0.9, 0.7]}}}, "in_rev-vdW-DF2": {"apart": {"MoH2(cyclo[C(CH2CH2)CHCHCHCH])(EtCp)*": "Mo to 4 Mo; C to 2 Mo (×3); H to 1 Mo (×2); C to 1 Mo (×2); C to 3 Mo; H to 2 Mo", "MoH2(EtCp)*": "Mo to 4 Mo; H to 2 Mo (×2)", "cyclo[C(CH2CH2)CHCHCHCH]*": "C to 2 Mo (×5); H to 1 Mo; C to 1 Mo"}, "along_the_path": {"before": {"eV_against_the_top_on_the_structures_mesh": -0.05, "parting_Mo1–C2_Å": 2.6, "bonded": "Mo to 4 Mo; C to 2 Mo (×4); H to 1 Mo (×2); C to 1 Mo (×2); H to 2 Mo"}, "top": {"eV_against_the_top_on_the_structures_mesh": 0.0, "parting_Mo1–C2_Å": 2.93, "bonded": "Mo to 4 Mo; C to 2 Mo (×4); H to 1 Mo (×2); C to 1 Mo (×2); H to 2 Mo"}, "after": {"eV_against_the_top_on_the_structures_mesh": -0.5, "parting_Mo1–C2_Å": 3.87, "bonded": "Mo to 4 Mo; C to 2 Mo (×4); H to 1 Mo (×2); C to 1 Mo (×2); H to 2 Mo"}}, "at_the_top": {"bonds_to_the_slab_Å": {"Mo1–Mo(s)": [2.56, 2.76, 2.83, 3.16], "C2–Mo(s)": [2.29, 2.51], "H4–Mo(s)": [2.03], "C8–Mo(s)": [2.19], "C9–Mo(s)": [2.46, 2.59], "C11–Mo(s)": [2.19], "C13–Mo(s)": [2.44, 2.6], "C15–Mo(s)": [2.49, 2.57], "H33–Mo(s)": [1.87], "H34–Mo(s)": [1.95, 2.06]}, "own_bonds_Å": {"C2–H4": 1.16, "C2–C5": 1.55, "C5–C8": 1.51, "C8–C9": 1.47, "C9–C11": 1.47, "C11–C13": 1.46, "C8–C15": 1.46, "C13–C15": 1.47, "C17–C21": 1.53, "Mo1–C24": 2.35, "C21–C24": 1.49, "Mo1–C25": 2.32, "C24–C25": 1.43, "Mo1–C27": 2.32, "C25–C27": 1.43, "Mo1–C29": 2.32, "C27–C29": 1.43, "Mo1–C31": 2.3, "C24–C31": 1.44, "C29–C31": 1.44, "Mo1–H33": 2.03, "Mo1–H34": 1.89}, "bader_charge_e": -1.85, "bader_charges_e": {"Mo1": 0.73, "C2": -0.38, "C5": 0.07, "C8": -0.17, "C9": -0.27, "C11": -0.21, "C13": -0.22, "C15": -0.22, "C17": 0.03, "C21": 0.07, "C24": -0.1, "C25": -0.15, "C27": -0.14, "C29": -0.13, "C31": -0.2}, "work_function_eV": {"clean": 4.84, "with_it": 3.85}, "d_band_centre_of_the_bonded_atoms_when_clean_eV": -0.2, "largest_move_of_a_slab_atom_Å": 0.15, "wavenumbers_cm-1": "107i 34 60 70 91 95 99 120 126 142 156 185 211 222 232 238 284 302 326 329 337 355 415 430 436 546 561 564 568 590 648 657 676 693 709 728 753 763 766 795 802 802 806 843 853 874 882 919 932 940 953 957 975 1002 1005 1023 1030 1036 1045 1069 1091 1134 1153 1177 1195 1203 1207 1227 1251 1259 1274 1286 1288 1333 1341 1353 1362 1370 1389 1389 1399 1407 1439 1442 1458 2323 2639 2773 2859 2879 2891 2934 2936 2960 3007 3009 3071 3073 3107 3119 3132 3142", "structure_Å": "Mo1 0.00 0.00 2.09; C2 -2.55 1.43 2.06; H3 -2.23 0.56 2.70; H4 -3.68 1.15 2.06; C5 -2.42 2.72 2.93; H6 -3.36 2.88 3.48; H7 -1.64 2.53 3.69; C8 -2.07 4.02 2.23; C9 -0.70 4.52 2.01; H10 0.17 3.90 2.29; C11 -0.65 5.97 2.24; H12 0.11 6.46 2.85; C13 -2.05 6.40 2.20; H14 -2.37 7.34 2.65; C15 -2.90 5.21 2.21; H16 -3.91 5.21 2.61; C17 0.93 -3.98 4.61; H18 2.03 -3.93 4.56; H19 0.63 -3.60 5.60; H20 0.63 -5.04 4.54; C21 0.29 -3.16 3.49; H22 -0.81 -3.26 3.52; H23 0.60 -3.58 2.50; C24 0.68 -1.72 3.54; C25 0.04 -0.70 4.30; H26 -0.88 -0.84 4.87; C27 0.80 0.51 4.20; H28 0.57 1.45 4.69; C29 1.92 0.25 3.36; H30 2.71 0.95 3.10; C31 1.83 -1.12 2.92; H32 2.64 -1.67 2.40; H33 -1.58 -1.15 1.56; H34 0.03 1.77 1.43; Mo(s) -0.56 -1.39 0.01; Mo(s) -1.45 1.34 0.06; Mo(s) 2.14 -1.25 0.12; Mo(s) 1.34 1.30 0.07; Mo(s) -4.10 1.34 0.09; Mo(s) -2.30 3.94 0.06; Mo(s) 0.49 3.85 -0.03; Mo(s) -0.51 6.45 0.10; Mo(s) -3.25 6.45 0.08"}}, "notes": ["Whatever has over nine atoms other than H is in a wider cell than the rest. Each energy is taken against its own cell's clean slab."], "doubts": ["Some of these results are doubtful; see the notes after them."], "notes_on_the_results": {"doubts": ["MoH2(cyclo[C(CH2CH2)CHCHCHCH])(EtCp)* has a ring that lies on the slab, and holds its Mo by only one carbon, so it's well on the way to splitting."]}, "run_times": ["a search for a fragment's poses with the learned potential PET-MAD (134 atoms): 3,044 s on 16 vCPUs (Intel Xeon).", "a search for a step's saddles with the learned potential PET-MAD (134 atoms): 2,077 s on 16 vCPUs (Intel Xeon).", "rev-vdW-DF2 search for a saddle and its ends in our DFT code, with the learned potential PET-MAD choosing the steps, 2 runs (134 atoms): 1,335 to 8,813 s each on 16 vCPUs (Intel Xeon).", "rev-vdW-DF2 relaxation of a slab in our DFT code (100 atoms): 112 s on 16 vCPUs (AMD EPYC).", "rev-vdW-DF2 single point on a slab in our DFT code, with a search for lower electronic states, 3 runs (100 to 134 atoms): 64 to 1,698 s each on 16 vCPUs (AMD EPYC, Intel Xeon).", "r²SCAN+rVV10 single point on a slab in our DFT code, with a search for lower electronic states, 2 runs (100 to 134 atoms): 253 to 369 s each on 16 vCPUs (AMD EPYC).", "optB88-vdW single point on a slab in our DFT code, with a search for lower electronic states, 2 runs (100 to 134 atoms): 78 to 418 s each on 16 vCPUs (AMD EPYC, Intel Xeon).", "RPBE single point on a slab in our DFT code, with a search for lower electronic states, 2 runs (100 to 134 atoms): 63 to 197 s each on 16 vCPUs (AMD EPYC, Intel Xeon).", "searches for saddles and their ends with a learned potential, and not DFT (134 atoms): 25 s on one shared H100.", "rev-vdW-DF2 force constants of an adsorbate by finite differences in our DFT code, 6 runs (134 atoms): 1,106 to 3,980 s each on 16 vCPUs (AMD EPYC, Intel Xeon)."]}